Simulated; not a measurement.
{"formula": "IrPS", "space_group": "Pca2_1", "property": "effective masses", "method": {"name": "r²SCAN without spin–orbit coupling or phonons, as the bare bands' conductivity masses, averaged over each edge's carriers at 300 K", "program": "The DFT code and BoltzTraP2 26.3.1", "known_error": "We have no test on the edges of a gap that may lie between d levels, whose masses depend strongly on the functional."}, "notes": ["A carrier's mass is the harmonic mean over directions.", "The distance to the next band is the least at one k-point, among the states within 0.1 eV of the edge.", "Spin–orbit coupling on its heavy atoms can change the masses markedly.", "Coordinates of k are in the reciprocal axes of the conventional cell.", "The remaining notes are on the crystal's structure and ground state.", "The gap in r²SCAN is typically 20 to 30% too narrow, by our tests.", "With spin–orbit coupling a gap in r²SCAN is usually too narrow, so it needn't be nearer the real one than the gap without."], "values": {"electron_mass_mₑ": 0.63, "electron_masses_by_direction_mₑ": {"along c": 0.56, "along a": 0.64, "along b": 0.69}, "electron_density_of_states_mass_mₑ": 0.61, "effective_density_of_conduction_states_at_300_K_per_cm3": 1.2e+19, "conduction_bottom_at": "Γ", "distance_to_the_next_conduction_band_eV": 0.9, "hole_mass_mₑ": 0.79, "hole_masses_by_direction_mₑ": {"along a": 0.64, "along c": 0.83, "along b": 0.98}, "hole_density_of_states_mass_mₑ": 1.8, "effective_density_of_valence_states_at_300_K_per_cm3": 5.9e+19, "valence_top_at": "near k = (0.4, 0.5, 0)", "distance_to_the_next_valence_band_eV": 0.0}, "structure": {"cell": {"a": 5.666, "b": 5.691, "c": 5.652}, "sites": [["Ir", "4a", 0.008, 0.2417, 0], ["P", "4a", 0.112, 0.1337, 0.3848], ["S", "4a", 0.1095, 0.642, 0.105]], "relaxed_in": "r²SCAN", "starting_structure": "a calculated one from the Open Quantum Materials Database"}, "ground_state": {"method": "r²SCAN", "program": "dft", "energy_above_hull_meV_per_atom": 0, "magnetic_order": "none"}, "run_times": {"this_property": ["r²SCAN single point with band energies, 2 runs (12 atoms, 54 k-points): 8 s (bands at 1 k-point) and 19 s (bands at 54 k-points) on 4 vCPUs (AMD EPYC).", "r²SCAN single point with band energies, 5 runs (12 atoms, 54 k-points): from 11 s (bands at 254 k-points) to 24 s (bands at 320 k-points) on 16 vCPUs (AMD EPYC), summing to 78 s.", "BoltzTraP2, band interpolation and Boltzmann transport (12 atoms, 5 bands, 802 irreducible k-points): 33 s on 4 vCPUs (AMD EPYC).", "Together these used 25 vCPU-minutes."]}}